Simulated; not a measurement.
{"title": "an adsorbed AlH₂ taking H from the terrace, and leaving as AlH₃, on Al(111) with 4 H on the cell's terrace", "sort": "a metal adatom's uptake of a ligand, and its desorption", "process": "chemical etching, by neutral molecules or atoms in a vacuum, with no ions, light or solvent", "equation": "*AlH₂ + *H → AlH₃(g)", "notation": "A star marks an atom or group that is bound to the metal, and (g) one molecule in the gas. The adatom is written with every ligand that touches it, whether or not that also touches the terrace.", "surface": "Al(111), with one Al adatom as *AlH₂, and 4 further H on the terrace in each cell (3.6 per nm²). A learned potential relaxed 240 arrangements, and DFT 3 of the lowest that have just those ligands on the adatom, a further H near it and a whole terrace. The lowest that kept those ligands and the terrace in DFT began the search for paths. But the energies count from a form that r²SCAN+rVV10 puts about 0.08 eV lower. It came from a later check, which compared the minima that DFT had already met with any new ones that a learned potential proposed and DFT relaxed, with the further H at any distance. Another may be lower still.", "series": [{"series": "A metal's adatom takes a ligand from the terrace and desorbs (the metal and its face: Al on Al(111); the atoms of that element that it already has: 2; its other ligands, which are O atoms: 0; the atoms of that element on the cell's terrace: 4)", "what_changes": "the element that it takes", "here": "H"}, {"series": "A metal's adatom takes a ligand from the terrace and desorbs (the metal and its face: Al on Al(111); the element that it takes: H; its other ligands, which are O atoms: 0; the atoms of that element on the cell's terrace: 4)", "what_changes": "the atoms of that element that it already has", "here": 2}, {"series": "A metal's adatom takes a ligand from the terrace and desorbs (the metal and its face: Al on Al(111); the element that it takes: H; the atoms of that element that it already has: 2; its other ligands, which are O atoms: 0)", "what_changes": "the atoms of that element on the cell's terrace", "here": 4}], "method": {"slab": "The slab was cut from the bulk crystal, with 4 atomic layers. The lowest 2 are held at the bulk's places. For this record DFT relaxed all but the 32 held atoms of the slab's 71 (Al₆₅H₆), in a periodic cell of 11.28 by 11.28 Å at 120° (1.10 nm²) that is 22.5 Å high.", "dft": "Plane-wave PAW DFT, with a cutoff of 510 eV (around which the plane waves fade out), a 3×3 mesh of k-points centred on Γ, Gaussian smearing of 0.2 eV and a dipole correction. Each gas is one molecule in a box, at the same cutoff. Structures were converged on r²SCAN+rVV10's own forces, to 0.03 eV/Å unless a doubt says otherwise, by our optimiser, in which a learned potential only chooses the next point. Each energy is then a single point with a search for lower electronic states, magnetic ones included. The values in rev-vdW-DF2 and RPBE are such single points on r²SCAN+rVV10's structures, and not those methods' own minima or saddles. RPBE has no dispersion term, so can put a state that dispersion binds, as it does a large adsorbed molecule, far too high.", "search": "Paths were searched with the potential PET-MAD (PET-MAD-S 1.6, learned from r²SCAN without spin), with D3(BJ) added. From 2 choices of reacting atoms it relaxed 379 poses with the bonds half made, tried to climb from 8 of them to saddles, and drove the bonds from 40 other starts, and found 40 paths, repeats included. The choices were of these sorts: with H pulled along the terrace; with H pulled off the terrace. 6 of the lowest paths were then tried in DFT. Each saddle has a negative curvature in DFT, and was followed down on both sides. A lower path, or another reaction altogether, may exist. Beside those counts, a second search from 46 new starts, with another learned potential, offered DFT two further paths. The path from those searches leaves out a move of over 1 Å on the terrace. So a learned potential tried 265 hops, turns and uptakes, in search of a whole route, with any minima that the terrace's symmetry or an exchange of like atoms relates taken as one. DFT sized 3 routes, by a few steps of relaxation at new minima, and across the proposed modes of new saddles. The record gives the best that DFT then followed, with each saddle converged and followed down on both sides. Not every saddle's vibrations were calculated, and at those without, only a few directions were tested for a second negative curvature.", "zero_point_terms": "They are harmonic, from the vibrations of 9 atoms at and around the reacting bonds, with all the others held.", "warnings": "The optimiser's points go through the program's interface for dynamics, which can warn of a trajectory's energy whenever the search jumps to an unrelated structure. A real change of electronic state at a given structure shows against its single point, and is then listed as a doubt."}, "known_errors": ["This sort of step hasn't been checked against measurements. In a related check of 14 measured bonds of H, O, Cl and I atoms to metals, r²SCAN+rVV10 overbound by a mean 12% (28% in the four with a halogen), where RPBE erred by 5%.", "In 25 such steps whose site and path were searched again, from other seeds and harder, the barrier moved by a mean 0.09 eV (16%). It fell by 0.1 to 0.2 eV in four, and rose by 0.1 to 0.5 eV in six. ", "Energies are electronic ones, extrapolated to no smearing, with no zero-point, thermal or entropy terms and no spin–orbit coupling. They hold for this slab and coverage, and the slab's size wasn't varied for this case.", "The adatom stands for one that a step edge, an ion or earlier etching has supplied, and the cost of making it isn't included. Real metals often etch through a thicker reacted layer, or as dimers and trimers, which weren't calculated."], "doubts": ["Some of these results are doubtful; see the notes after them."], "reacting_bonds": {"mechanism_searched": "The adatom binds one more H, which may also stay bound to the terrace. The path ends at the adsorbed AlH₃, if that has a minimum, and the desorption is then given only as an energy.", "bonds_to_form": ["Al65–H68"], "bonds_free_to_break_or_stay": ["Al51–H68"]}, "outcome": "4 saddles were found on the path. The step's largest rise is from the path's end to the products apart. At the barrier's saddle another adsorbed H moves most. The new bond forms over another saddle than the barrier's, which r²SCAN+rVV10 puts at +0.12 eV from the surface before the step. At the path's end the new ligand is on 1 terrace atom.", "values": [{"quantity": "barrier", "definition": "The energy of saddle 3 less that of the surface before the step. It's the path's largest rise from a minimum to a later saddle.", "eV": {"r²SCAN+rVV10": 0.2, "rev-vdW-DF2": 0.2, "RPBE": 0.19}, "agreement": "The slab's 2 methods with dispersion span 0.00 eV, or 0% of r²SCAN+rVV10's value.", "zero_point_term_to_add_eV": {"r²SCAN+rVV10": -0.03}}, {"quantity": "reverse barrier", "definition": "The energy of saddle 3 less that of the path's end. It's the largest such rise on the way back from the path's end, from a minimum that has the new bond, and before any clearly lower one that lacks it.", "eV": {"r²SCAN+rVV10": 0.61, "rev-vdW-DF2": 0.56, "RPBE": 0.59}, "agreement": "The slab's 2 methods with dispersion span 0.05 eV, or 8% of r²SCAN+rVV10's value.", "zero_point_term_to_add_eV": {"r²SCAN+rVV10": -0.08}}, {"quantity": "largest rise", "definition": "Each method's own largest rise from one state to a later one, between the reactants and the products, among the states that it calculated. In r²SCAN+rVV10 it's from the path's end to the products apart.", "eV": {"r²SCAN+rVV10": 1.41, "rev-vdW-DF2": 1.19, "RPBE": 0.78}, "agreement": "The slab's 2 methods with dispersion span 0.22 eV, or 16% of r²SCAN+rVV10's value.", "zero_point_term_to_add_eV": {"r²SCAN+rVV10": -0.08}}, {"quantity": "reaction energy", "definition": "The energy of the products apart less that of the surface before the step. It's negative where the step releases energy. The surface after is the lowest of 6 relaxed forms.", "eV": {"r²SCAN+rVV10": 1.0, "rev-vdW-DF2": 0.82, "RPBE": 0.38}, "agreement": "The slab's 2 methods with dispersion agree on the sign, and span 0.18 eV, or 18% of r²SCAN+rVV10's value. RPBE, without dispersion, has the same sign as r²SCAN+rVV10.", "zero_point_term_to_add_eV": {"r²SCAN+rVV10": -0.03}}, {"quantity": "reaction energy before anything leaves"}, {"quantity": "desorption energy of what leaves", "definition": "The energy of the products apart less that of the path's end. It includes the surface's relaxation afterwards, and no barrier to it was searched for. The path's end may not be the adsorbed product's lowest form.", "eV": {"r²SCAN+rVV10": 1.41, "rev-vdW-DF2": 1.19, "RPBE": 0.78}, "agreement": "The slab's 2 methods with dispersion agree on the sign, and span 0.22 eV, or 16% of r²SCAN+rVV10's value. RPBE, without dispersion, has the same sign as r²SCAN+rVV10.", "zero_point_term_to_add_eV": {"r²SCAN+rVV10": -0.08}}], "rate_constants": {"about": "log₁₀ of rates in s⁻¹ over one saddle at one site, by harmonic transition-state theory. Each takes its method's energies, and r²SCAN+rVV10's quantum vibrations of the atoms that the zero-point terms cover, with those under 50 cm⁻¹ raised to that. The spread is that of the methods with dispersion. It isn't the whole error, since tunnelling, other paths, anharmonic motion and the other atoms' entropy are left out. None is given where a barrier is too low for the theory, or from a molecule that the method binds by under 3kT. They haven't been checked against measurements, and aren't rates of growth or etching.", "tables": [{"of": "From the surface before the step over saddle 3. The products lie above this saddle, so the whole step can be far slower.", "rates": [{"celsius": 25, "log10_per_second": {"r²SCAN+rVV10": 10.2, "rev-vdW-DF2": 10.3, "RPBE": 10.3}, "spread_in_decades": 0.1}, {"celsius": 250, "log10_per_second": {"r²SCAN+rVV10": 11.7, "rev-vdW-DF2": 11.8, "RPBE": 11.8}, "spread_in_decades": 0.1}]}, {"of": "Backwards from the path's end over saddle 3.", "rates": [{"celsius": 25, "log10_per_second": {"r²SCAN+rVV10": 4.1, "rev-vdW-DF2": 5.1, "RPBE": 4.5}, "spread_in_decades": 1.0}, {"celsius": 250, "log10_per_second": {"r²SCAN+rVV10": 8.3, "rev-vdW-DF2": 8.9, "RPBE": 8.6}, "spread_in_decades": 0.6}, {"celsius": 600, "log10_per_second": {"r²SCAN+rVV10": 10.6, "rev-vdW-DF2": 10.9, "RPBE": 10.7}, "spread_in_decades": 0.3}]}]}, "notes": ["In the surface after the step the other adsorbed H atoms are in the lowest arrangement that was relaxed for this record, so the energies to the gas include their rearranging.", "A separate search found no form of the adsorbed product that lies more than 0.05 eV below the path's end in r²SCAN+rVV10."], "states": {"about": "All of these are r²SCAN+rVV10's, unless a key names another method. An atom's number is its place in the cell, and a bonded neighbour is any atom within about 1.3 times the sum of the covalent radii, which at a saddle can be a mere contact. Energies count from the surface before the step, with any arriving gas far away. An imaginary wavenumber is from DFT's curvature along a direction that the optimiser's model gave, so its size is a lower limit. Stiff vibrations are the harmonic ones above 1300 cm⁻¹, of the atoms around the reacting bonds alone. Bader's charges are left out where their basins were doubtful, and on a slab with covalent bonds between like atoms, where their signs can mislead. Löwdin's are on another scale, and are too positive by the electrons that their orbitals miss, as their mean shows. Where a molecule has no bound empty level, its LUMO is a state of its box. The dipole is the whole cell's, and is positive where its positive end is on top.", "in_order": [{"state": "the surface before the step", "is": "a minimum", "energy_eV": 0.0, "lengths_Å": {"Al65–H68": 5.64, "Al51–H68": 3.52}, "stiff_vibrations_per_cm": [1367, 1733, 1903], "bonded_neighbours_Å": {"Al51": "9 Al at 2.77 to 2.88", "Al65": "H66 1.58, H67 1.72, Al56 2.62, Al60 2.63, Al55 2.71", "H68": "Al62 1.61"}, "loewdin_charges_e": {"Al51": 0.07, "Al65": 0.39, "H68": -0.13, "mean of all atoms": 0.05}, "work_function_eV": 4.46, "dipole_e_Å": -0.21}, {"state": "the path's start", "is": "a minimum", "energy_eV": 0.0, "lengths_Å": {"Al65–H68": 5.64, "Al51–H68": 3.52}, "stiff_vibrations_per_cm": [1367, 1733, 1903]}, {"state": "saddle 1", "is": "a saddle", "energy_eV": 0.15, "lengths_Å": {"Al65–H68": 5.15, "Al51–H68": 2.33}, "angles_deg": {"Al51–H68–Al65": 49}, "imaginary_wavenumber_per_cm": 395, "bonded_neighbours_Å": {"Al51": "9 Al at 2.79 to 2.88", "Al65": "H66 1.58, H67 1.72, Al60 2.62, Al56 2.63, Al55 2.71", "H68": "Al62 1.67"}, "loewdin_charges_e": {"Al51": 0.14, "Al65": 0.38, "H68": -0.12, "mean of all atoms": 0.05}, "work_function_eV": 4.35, "dipole_e_Å": -0.12}, {"state": "intermediate 1", "is": "a minimum", "energy_eV": 0.11, "lengths_Å": {"Al65–H68": 4.8, "Al51–H68": 1.82}}, {"state": "saddle 2", "is": "a saddle", "energy_eV": 0.17, "lengths_Å": {"Al65–H68": 4.28, "Al51–H68": 1.67}, "angles_deg": {"Al51–H68–Al65": 66}, "imaginary_wavenumber_per_cm": 407, "bonded_neighbours_Å": {"Al51": "H68 1.67, 9 Al at 2.79 to 2.96", "Al65": "H66 1.58, H67 1.72, Al56 2.62, Al60 2.62, Al55 2.71", "H68": "Al51 1.67"}, "loewdin_charges_e": {"Al51": 0.09, "Al65": 0.39, "H68": -0.12, "mean of all atoms": 0.05}, "work_function_eV": 4.34, "dipole_e_Å": -0.12, "other_bonds_since_the_reactants": "Al62–H68 parted"}, {"state": "intermediate 2", "is": "a minimum", "energy_eV": 0.02, "lengths_Å": {"Al65–H68": 3.33, "Al51–H68": 1.62}, "other_bonds_since_the_reactants": "Al62–H68 parted"}, {"state": "saddle 3", "is": "a saddle", "energy_eV": 0.2, "lengths_Å": {"Al65–H68": 3.34, "Al51–H68": 1.62}, "angles_deg": {"Al51–H68–Al65": 92}, "imaginary_wavenumber_per_cm": 388, "stiff_vibrations_per_cm": [1390, 1543, 1733, 1908], "bonded_neighbours_Å": {"Al51": "H68 1.62, 9 Al at 2.81 to 3.10", "Al65": "H66 1.58, H67 1.71, Al56 2.62, Al60 2.64, Al55 2.70", "H68": "Al51 1.62"}, "loewdin_charges_e": {"Al51": 0.08, "Al65": 0.42, "H68": -0.13, "mean of all atoms": 0.05}, "work_function_eV": 4.5, "dipole_e_Å": -0.23, "other_bonds_since_the_reactants": "Al49–H70, Al62–H68 and Al64–H70 parted"}, {"state": "intermediate 3", "is": "a minimum", "energy_eV": 0.09, "lengths_Å": {"Al65–H68": 3.36, "Al51–H68": 1.62}, "other_bonds_since_the_reactants": "Al49–H70, Al62–H68 and Al64–H70 parted"}, {"state": "saddle 4", "is": "a saddle", "energy_eV": 0.12, "lengths_Å": {"Al65–H68": 2.71, "Al51–H68": 1.64}, "angles_deg": {"Al51–H68–Al65": 101}, "imaginary_wavenumber_per_cm": 148, "bonded_neighbours_Å": {"Al51": "H68 1.64, 9 Al at 2.81 to 3.11", "Al65": "H66 1.58, H67 1.70, Al56 2.59, Al55 2.68, Al60 2.79", "H68": "Al51 1.64"}, "loewdin_charges_e": {"Al51": 0.1, "Al65": 0.47, "H68": -0.14, "mean of all atoms": 0.05}, "work_function_eV": 4.55, "dipole_e_Å": -0.27, "other_bonds_since_the_reactants": "Al49–H70, Al62–H68 and Al64–H70 parted"}, {"state": "the path's end", "is": "a minimum", "energy_eV": -0.41, "lengths_Å": {"Al65–H68": 1.71, "Al51–H68": 1.81}, "stiff_vibrations_per_cm": [1381, 1433, 1717, 1911], "bonded_neighbours_Å": {"Al51": "H68 1.81, 10 Al at 2.78 to 2.93", "Al65": "H66 1.58, H68 1.71, H67 1.71, Al56 2.63, Al55 2.77, Al51 2.78", "H68": "Al65 1.71, Al51 1.81"}, "loewdin_charges_e": {"Al51": 0.13, "Al65": 0.52, "H68": -0.14, "mean of all atoms": 0.05}, "work_function_eV": 4.44, "dipole_e_Å": -0.2, "other_bonds_since_the_reactants": "Al51–Al65 formed, and Al49–H70, Al60–Al65, Al62–H68 and Al64–H70 parted"}, {"state": "the surface after the step", "is": "a minimum", "stiff_vibrations_per_cm": [1716], "bonded_neighbours_Å": {"Al51": "9 Al at 2.80 to 2.85"}, "loewdin_charges_e": {"Al51": 0.07, "mean of all atoms": 0.05}, "work_function_eV": 4.5, "dipole_e_Å": -0.23}, {"state": "the leaving gas", "is": "a molecule of AlH₃", "lengths_Å": {"Al65–H68": 1.58}, "stiff_vibrations_per_cm": [1938, 1941, 1943], "bonded_neighbours_Å": {"Al65": "H67 1.58, H68 1.58, H66 1.58", "H68": "Al65 1.58"}, "bader_charges_e": {"Al65": 2.27, "H68": -0.76}, "loewdin_charges_e": {"Al65": 0.77, "H68": -0.2, "mean of all atoms": 0.04}, "homo_lumo_gap_eV": {"r²SCAN+rVV10": 5.46}}]}, "structures": {"about": "Positions in Å of the reacting groups and the atoms that hold them, with the vacuum along +z. The minima and saddles are r²SCAN+rVV10's. The slab is periodic in its plane, so two bonded atoms may be printed a cell apart.", "the path's start": "Al51 2.78 1.64 12.87; Al55 5.65 1.62 13.03; Al56 4.13 4.13 12.95; Al60 7.15 4.13 12.96; Al62 1.41 -0.83 13.34; Al65 5.63 3.48 15.00; H66 5.62 3.82 16.55; H67 5.64 1.77 14.81; H68 1.37 -0.83 14.95", "saddle 1": "Al51 2.77 1.61 12.94; Al55 5.63 1.61 13.06; Al56 4.14 4.12 12.96; Al60 7.15 4.14 12.96; Al62 1.41 -0.83 13.08; Al65 5.66 3.48 15.00; H66 5.62 3.83 16.55; H67 5.67 1.77 14.82; H68 1.87 0.05 14.42", "saddle 2": "Al51 2.78 1.64 13.06; Al55 5.65 1.59 13.04; Al56 4.13 4.13 12.96; Al60 7.14 4.13 12.96; Al62 1.42 -0.81 12.95; Al65 5.63 3.46 15.00; H66 5.60 3.81 16.55; H67 5.65 1.76 14.81; H68 2.38 0.73 14.41", "saddle 3": "Al51 2.78 1.66 13.22; Al55 5.68 1.60 13.01; Al56 4.14 4.15 12.91; Al60 7.13 4.11 12.93; Al62 1.42 -0.85 12.83; Al65 5.59 3.44 14.98; H66 5.57 3.81 16.51; H67 5.68 1.75 14.78; H68 2.82 1.58 14.84", "saddle 4": "Al51 2.84 1.67 13.23; Al55 5.72 1.55 12.95; Al56 4.15 4.16 12.85; Al60 7.07 4.09 12.97; Al62 1.44 -0.84 12.82; Al65 5.32 3.25 14.97; H66 5.31 3.61 16.51; H67 5.72 1.62 14.73; H68 3.07 1.75 14.85", "the path's end": "Al51 2.77 1.61 13.02; Al55 5.69 1.62 13.03; Al56 4.22 4.13 12.93; Al60 7.06 4.09 12.85; Al62 1.42 -0.85 12.83; Al65 4.24 2.69 15.12; H66 4.23 3.23 16.61; H67 5.53 1.61 14.83; H68 2.96 1.60 14.82"}, "notes_on_the_results": {"doubts": ["By saddle 3, Al49–H70 and Al64–H70 parted too. The equation doesn't show that, and the energies include it.", "At saddle 3 none of the step's own bonds is clearly forming or breaking: each is either well beyond a bond's length or little changed by the unstable mode, in which H70 moves most. So it's either a very loose saddle or that of another motion on the way, such as a group's turning. Values that rest on it are this path's, and a better path may lie lower."]}, "run_times": ["search for an adatom's site with the learned potential PET-MAD and D3(BJ), 2 runs (71 atoms): 408 to 445 s each on 16 vCPUs (AMD EPYC).", "r²SCAN+rVV10 relaxation, with the learned potential PET-MAD choosing the steps, 16 runs (67 to 71 atoms): 41 to 151 s each on 16 vCPUs (AMD EPYC, AMD EPYC 9755, Intel Xeon, Intel Xeon 6975P-C).", "r²SCAN+rVV10 single point, with a search for lower electronic states, 26 runs (67 to 71 atoms): 92 to 531 s each on 16 vCPUs (AMD EPYC, AMD EPYC 9755, Intel Xeon, Intel Xeon 6975P-C).", "r²SCAN+rVV10 relaxations of a molecule in the DFT code, from several shapes and spins (4 atoms): 35 s on 8 vCPUs (AMD EPYC).", "starts for a second search with the learned potential PET-MAD and D3(BJ), 2 runs (71 atoms): 212 to 217 s each on 8 vCPUs (Intel Xeon).", "searches for saddles and their ends with a learned potential, and not DFT, 7 runs (71 atoms): 18 to 64 s each on one shared H100.", "single points on a second search's paths with the learned potential PET-MAD and D3(BJ), 2 runs (71 atoms): 88 to 91 s each on 4 vCPUs (AMD EPYC).", "search for the step's paths with the learned potential PET-MAD and D3(BJ), 2 runs (71 atoms): 1,354 to 1,767 s each on 16 vCPUs (AMD EPYC, Intel Xeon).", "r²SCAN+rVV10 search for saddles and their ends in the DFT code, with the learned potential PET-MAD choosing the steps, 2 runs (71 atoms): 861 to 1,922 s each on 16 vCPUs (AMD EPYC, AMD EPYC 9755).", "relaxations with the learned potential PET-MAD and D3(BJ) (67 atoms): 755 s on 8 vCPUs (AMD EPYC).", "r²SCAN+rVV10 relaxation of a molecule in the DFT code, with the learned potential PET-MAD choosing the steps, 2 runs (4 atoms): 23 to 51 s each on 8 vCPUs (AMD EPYC, Intel Xeon).", "r²SCAN+rVV10 single point of a molecule in the DFT code, with a search for lower electronic states, 2 runs (4 atoms): 27 to 39 s each on 8 vCPUs (AMD EPYC, AMD EPYC 9755).", "rev-vdW-DF2 single point of a molecule in the DFT code, with a search for lower electronic states (4 atoms): 21 s on 8 vCPUs (AMD EPYC 9755).", "RPBE single point of a molecule in the DFT code, with a search for lower electronic states (4 atoms): 11 s on 8 vCPUs (AMD EPYC 9755).", "rev-vdW-DF2 single point, with a search for lower electronic states, 2 runs (71 atoms): 122 to 147 s each on 16 vCPUs (AMD EPYC 9755, Intel Xeon).", "RPBE single point, with a search for lower electronic states, 2 runs (71 atoms): 77 to 123 s each on 16 vCPUs (Intel Xeon, Intel Xeon 6975P-C).", "rev-vdW-DF2 single points on 3 structures in the DFT code, with a search for lower electronic states (71 atoms): 1,217 s on 16 vCPUs (Intel Xeon).", "RPBE single points on 3 structures in the DFT code, with a search for lower electronic states (71 atoms): 473 s on 16 vCPUs (Intel Xeon).", "r²SCAN+rVV10 force constants by finite differences in the DFT code, 6 runs (67 to 71 atoms): 295 to 857 s each on 16 vCPUs (AMD EPYC, AMD EPYC 9755, Intel Xeon, Intel Xeon 6975P-C).", "r²SCAN+rVV10 force constants by finite differences in the DFT code (4 atoms): 70 s on 8 vCPUs (AMD EPYC 9755).", "relaxations with a learned potential, and not DFT (71 atoms): 1 s on one shared H100.", "r²SCAN+rVV10 rough relaxation of a proposed saddle across its mode in the DFT code, with the learned potential PET-MAD choosing the steps, 15 runs (71 atoms): 49 to 83 s each on 16 vCPUs (AMD EPYC 9755).", "r²SCAN+rVV10 rough relaxation of a proposed minimum in the DFT code, with the learned potential PET-MAD choosing the steps, 12 runs (71 atoms): 56 to 141 s each on 16 vCPUs (AMD EPYC 9755).", "rev-vdW-DF2 single points on 5 structures in the DFT code, with a search for lower electronic states (71 atoms): 734 s on 16 vCPUs (AMD EPYC 9755).", "RPBE single points on 5 structures in the DFT code, with a search for lower electronic states (71 atoms): 475 s on 16 vCPUs (AMD EPYC 9755)."]}